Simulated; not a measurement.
{"formula": "AgMgGaSe3", "space_group": "Cm", "property": "quasiparticle band gap", "method": {"name": "G₀W₀ from r²SCAN with the DFT code's correction for the incomplete basis, without phonons or spin–orbit coupling, but for the values that name the coupling", "program": "The DFT code, with the basis correction from", "known_error": "In our tests on 29 compounds of Ag, G₀W₀ from r²SCAN with the basis correction and the self-energy's diagonal alone missed 16 measured band gaps by 0.2 eV on average (by 7% in the median) and by 0.4 at worst, and was too wide in 4 and too narrow in 12. It lay from 0.27 eV below to 0.70 eV above the 13 measured optical gaps, which excitons can lower, and differed from them by 9% in the median. Spin–orbit coupling was included in those tests."}, "notes": ["For the gap with spin–orbit coupling, each band edge is moved as the coupling moves it in r²SCAN.", "Excitons absorb light below this gap: by some tens of meV in a covalent semiconductor, by up to several tenths of an eV in an oxide, and by 1 to 4 eV where molecular ions or separate groups, such as NO₂⁻ or VO₄³⁻, hold them.", "Coordinates of k are in the reciprocal axes of the conventional cell."], "caution": "Some of these results are doubtful; see the notes after them.", "structure": {"cell": {"a": 13.7, "b": 4.051, "c": 6.013, "beta": 115.65}, "sites": [["Ag", "2a", 0, 0, 0], ["Mg", "2a", 0.3271, 0, 0.3167], ["Ga", "2a", 0.6588, 0, 0.6695], ["Se", "2a", 0.1665, 0, 0.4377], ["Se", "2a", 0.4977, 0, 0.7179], ["Se", "2a", 0.8182, 0, 0.0538]], "relaxed_in": "r²SCAN+rVV10", "starting_structure": "a calculated one, made by putting other elements into a structure from the Materials Project or the Crystallography Open Database and relaxing it with the learned potential PET-OMat"}, "values": {"band_gap_eV": 1.73, "gap_type": "indirect, but nearly direct", "valence_top_at": "zone-boundary point k = (1, 0, 0)", "conduction_bottom_at": "Γ", "least_direct_gap_eV": 1.79, "least_direct_gap_at": "Γ", "numerical_error_eV": 0.25, "quasiparticle_weight_at_valence_top": 0.76, "quasiparticle_weight_at_conduction_bottom": 0.8, "gap_between_the_same_states_in_r²SCAN_eV": 0.77, "gap_between_the_same_states_with_bare_exchange_eV": 7.1, "band_gap_with_spin_orbit_eV": 1.73, "least_direct_gap_with_spin_orbit_eV": 1.78}, "ground_state": {"method": "r²SCAN+rVV10", "program": "dft", "energy_above_hull_meV_per_atom": 37, "band_gap_eV": 0.74, "magnetic_order": "none"}, "notes_on_the_results": {"notes": ["G₀W₀ starts from r²SCAN without rVV10, whose gap on this structure is 0.77 eV.", "Other k-points, in another valley or along a flat band, lie so near an edge in energy that whether the gap is direct is too close to tell. Taken at face value, the valence band is 0.03 eV lower at a point near k = (0.67, 0, −0.11) than at the zone-boundary point k = (1, 0, 0).", "On 120 k-points, with the screening and the empty bands cut off at 100 eV, G₀W₀'s gap is an unconverged 1.46 eV between the final edge states. Extrapolating the mesh, from 48 and 120 points, changes that by +0.04 eV. The DFT code's own correction for the incomplete basis, taken from two further runs on that finer mesh, one without it and one with it and with the program's own choice of bands and screening cutoff, changes it by +0.23 eV. The numerical error is about ±0.25 eV, mostly from the basis. The basis's share of that error isn't measured for this crystal, but is taken as 40% of the correction, and at least 0.25 eV.", "The compact d levels of Ag converge very slowly with the basis in GW, so where they form a band edge, the gap rests on the DFT code's correction for that basis, and may be off by a few tenths of an eV.", "Spin–orbit coupling changes r²SCAN's gap by under 0.02 eV.", "As is usual, this G₀W₀ takes only the self-energy's diagonal, and linearises the quasiparticle equation. The weights Z are from the runs without the basis correction.", "The DFT code gives the quasiparticle levels and their correction for the basis, and our own scripts extrapolate them in k-points and interpolate them onto a denser mesh of k-points."]}, "run_times": {"this_property": ["G₀W₀@r²SCAN quasiparticle energies with their ground state, 2 runs (6 atoms, 387 bands, 100 eV screening cutoff): 13 s (48 k-points) and 44 s (120 k-points) on 16 vCPUs (AMD EPYC).", "r²SCAN+rVV10 single point with band energies (6 atoms, 144 k-points, bands at 47 k-points): 14 s on 4 vCPUs (Intel Xeon 6975P-C).", "G₀W₀@r²SCAN quasiparticle energies without the basis correction, with their ground state (6 atoms, 120 k-points, 387 bands, 100 eV screening cutoff): 2.6 min on 4 vCPUs (Intel Xeon).", "G₀W₀@r²SCAN quasiparticle energies with the basis correction, with their ground state (6 atoms, 120 k-points, 249 bands, 100 eV screening cutoff): 2.7 min on 4 vCPUs (Intel Xeon).", "r²SCAN single point, 2 runs (6 atoms): 11 s (64 k-points) and 38 s (243 k-points) on 4 vCPUs (Intel Xeon).", "r²SCAN single point with band energies, 2 runs (6 atoms, 144 k-points): 10 s (bands at 10 k-points) and 66 s (bands at 283 k-points) on 4 vCPUs.", "r²SCAN+SOC single point with band energies (6 atoms, 120 k-points, with a search for the band edges over many further k-points): 1.8 min on 4 vCPUs (Intel Xeon).", "Together these used 53 vCPU-minutes."]}}